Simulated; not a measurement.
{"formula": "Al2GeTe", "space_group": "I-42d", "property": "surface energy and band edges", "of": {"face": "(1 0 1)", "terminations": ["Al, with Ge at 0.44 Å beneath it as cut", "Te, with Al at 0.67 Å beneath it as cut"]}, "method": {"name": "r²SCAN+rVV10 on a slab", "program": "dft"}, "notes": ["The cut breaks 7.5 Al–Te (2.74 Å) and 2.5 Al–Ge (2.44 Å) bonds per nm², for the two new faces together.", "The slab's two sides differ, so its energy and stress are their means, and any pair of numbers is in the order of the terminations.", "The slab is bare and stoichiometric. A learned potential (PET-OMat) chose its cut.", "The values leave out spin–orbit coupling.", "The remaining notes are on the crystal's structure and ground state.", "The gap in r²SCAN+rVV10 is typically 20 to 30% too narrow, by our tests.", "With spin–orbit coupling a gap in r²SCAN+rVV10 is usually too narrow, so it needn't be nearer the real one than the gap without."], "caution": "Some of these results are doubtful; see the notes after them.", "structure": {"cell": {"a": 5.963, "c": 11.924}, "sites": [["Al", "8d", 0.207, 0.25, 0.125], ["Ge", "4a", 0, 0, 0], ["Te", "4b", 0, 0, 0.5]], "relaxed_in": "r²SCAN+rVV10", "starting_structure": "a calculated one from the Alexandria database", "slab": {"atoms": 32, "thickness_A": 21.3, "surface_cell": {"a": 5.96, "b": 7.3, "gamma": 114.1}}}, "values": {"mean_surface_energy_J_per_m2": null, "ionisation_energy_eV": null, "electron_affinity_eV": null}, "ground_state": {"method": "r²SCAN+rVV10", "program": "dft", "energy_above_hull_meV_per_atom": 0, "magnetic_order": "none"}, "notes_on_the_results": {"notes": ["As cut, the slab has an electric field inside, from a polar cut or from charge that passes between its sides, and it wasn't relaxed. Another termination of this face needn't have one. Such a field tilts a slab's levels, and makes its energy depend on its thickness. So its figures are unreliable, and none is given as a value."], "on_the_method": {"known_error": "None applies, since it gives no value."}}, "run_times": {"this_property": ["The learned potential PET-OMat, first guess at the structure, which DFT may not use (8 atoms): 7 s on 4 vCPUs (Intel Xeon).", "The learned potential PET-OMat, screening and relaxations of candidate slabs, 3 runs (at most 128 atoms): from 76 s (1 face) to 4.9 min (13 faces) on 16 vCPUs (AMD EPYC), summing to 8.0 min.", "r²SCAN+rVV10 relaxation in a fixed cell, 2 runs (cell with vacuum): 23 s (24 atoms, 9 k-points, 4 steps) and 51 s (48 atoms, 6 k-points, 7 steps) on 16 vCPUs (Intel Xeon).", "r²SCAN+rVV10 relaxation in a fixed cell, 2 runs (9 k-points, cell with vacuum, 6 steps): 43 s (24 atoms) and 2.5 min (40 atoms) on 4 vCPUs (Intel Xeon).", "r²SCAN+rVV10 single point, 9 runs: from 6 s (8 atoms, 54 k-points) to 2.0 min (48 atoms, 15 k-points, cell with vacuum) on 4 vCPUs, summing to 6.2 min.", "r²SCAN+rVV10 single point, 2 runs (32 atoms, cell with vacuum): 15 s (12 k-points) and 2.4 min (80 k-points) on 16 vCPUs.", "r²SCAN+rVV10 single point with band energies, 3 runs (cell with vacuum): from 38 s (40 atoms, 9 k-points, bands at 20 k-points) to 95 s (64 atoms, 15 k-points, bands at 18 k-points) on 16 vCPUs (AMD EPYC), summing to 3.1 min.", "r²SCAN+rVV10 single point with band energies (8 atoms, 75 k-points, bands at 1 k-point): 8 s on 4 vCPUs (AMD EPYC).", "HSE06 single point with band energies (8 atoms, 75 k-points, bands at 3 k-points): 17 s on 16 vCPUs (AMD EPYC).", "r²SCAN+rVV10 single point, 3 runs: from 17 s (16 atoms, 30 k-points) to 24 s (24 atoms, 9 k-points, cell with vacuum) on 4 vCPUs (AMD EPYC), summing to 60 s.", "r²SCAN+rVV10 single point, 9 runs: from 22 s (48 atoms, 6 k-points, cell with vacuum) to 2.9 min (64 atoms, 40 k-points, cell with vacuum) on 16 vCPUs (AMD EPYC), summing to 11 min.", "HSE06 single point, 4 runs (cell with vacuum): from 26 s (24 atoms, 4 k-points) to 3.3 min (48 atoms, 6 k-points) on 16 vCPUs (AMD EPYC), summing to 7.0 min.", "r²SCAN+rVV10 relaxation in a fixed cell, 5 runs (cell with vacuum): from 38 s (32 atoms, 16 k-points, 4 steps) to 3.2 min (64 atoms, 20 k-points, 9 steps) on 16 vCPUs (AMD EPYC), summing to 8.8 min.", "r²SCAN+rVV10 single point with band energies (8 atoms, 32 k-points, bands at 1 k-point): 7 s on 4 vCPUs (Intel Xeon 6975P-C).", "Together these used 12 vCPU-hours.", "These runs were for 5 cuts of its faces together."]}}